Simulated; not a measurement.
{"formula": "Na3Nd2DyTe6", "space_group": "C2/m", "property": "band gap", "method": {"name": "HSE06, without phonons or spin–orbit coupling, but for the values that name the coupling", "program": "our DFT code", "known_error": "In our tests on six semiconductors with 4f electrons in the core, HSE06's gap was narrower than the measured one, mostly an edge of absorption, by 0.35 eV on average and by up to 0.6."}, "notes": ["HSE06's band edges were sought on its k-mesh, at points where the ground state's bands lie at or near their edges, and where its own levels pointed to a narrower gap. So a place that symmetry doesn't fix is usually taken from those bands, and is only rough.", "Real 4f levels can lie within the gap, and absorb light below it.", "Coordinates of k are in the reciprocal axes of the conventional cell.", "The remaining notes are on the crystal's structure and ground state.", "Nd and Dy are calculated as trivalent, with their 4f electrons held in the core, so those moments and levels are left out. Their PAW files are pslibrary's, regenerated with an added f projector that was set by agreement with VASP.", "The ground state's values with spin–orbit coupling are our DFT code's without it, plus the changes that VASP finds in r²SCAN, since our DFT code can't add it with our PAW files that hold 4f electrons in the core."], "caution": "The crystal's structure or ground state is in some doubt; see the notes after the results.", "values": {"band_gap_eV": 1.72, "gap_type": "indirect", "valence_top_at": "Γ", "conduction_bottom_at": "zone-boundary point k = (0, 1, 0)", "least_direct_gap_eV": 2.31, "least_direct_gap_at": "near k = (0, 0.78, 0)", "band_gap_with_spin_orbit_eV": 1.42, "least_direct_gap_with_spin_orbit_eV": 2.2}, "structure": {"cell": {"a": 7.747, "b": 13.419, "c": 7.869, "beta": 109.17}, "sites": [["Na", "2a", 0, 0, 0], ["Na", "4g", 0, 0.3309, 0], ["Nd", "4h", 0, 0.1663, 0.5], ["Dy", "2d", 0, 0.5, 0.5], ["Te", "4i", 0.2549, 0, 0.7405], ["Te", "8j", 0.2429, 0.3372, 0.7405]], "relaxed_in": "r²SCAN+rVV10", "starting_structure": "a calculated one from the Alexandria database"}, "ground_state": {"method": "r²SCAN+rVV10", "program": "our DFT code", "energy_above_hull_meV_per_atom": 2, "band_gap_eV": 1.39, "band_gap_with_spin_orbit_eV": 1.09, "magnetic_order_without_4f_moments": "none"}, "notes_on_the_results": {"notes": ["The gap with spin–orbit coupling is HSE06's, less the 0.30 eV that the coupling takes from the gap in VASP's r²SCAN on this structure. That is only an estimate, and may be too wide, since VASP's band edges weren't searched for. The least direct gap with it is estimated in the same way. The coupling can't be added in our DFT code, since our PAW files with 4f electrons in the core are only scalar-relativistic.", "The remaining notes are on the crystal's structure and ground state.", "The ground state's band edges weren't searched for again with spin–orbit coupling, so its gap with that may be too wide."]}, "run_times": {"this_property": ["Our DFT code, HSE06 single point with band energies (12 atoms, 36 k-points, bands at 5 k-points): 5.7 min on 16 vCPUs (Intel Xeon)."]}}